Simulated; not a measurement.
{"formula": "La4Co3Cu", "space_group": "Pmm2", "property": "magnetic ground state among collinear orders", "method": {"name": "r²SCAN", "program": "dft", "known_error": "On metals of V to Ni other than oxides and halides in our tests, it told rightly whether a magnet has a net moment or is an antiferromagnet in 82 of 96, made strong magnets' net moments 14% too large on average, and gave moments to 13 of 22 that have no magnetic order. Its competing phases and elements may have used any of our builds. Put on one zero, their energies agreed within 0.13 meV per atom in nine of ten, but about one magnetic run in fifty ended in another state."}, "notes": ["The moments are spins alone, and a site's is that within a sphere whose radius is about 0.4 of its atom's shortest bond.", "A label such as La1 counts that element's sites, in the structure's order.", "r²SCAN puts the magnetic metals Cr, Fe and Co too low in energy beside many of their compounds, so one that has been made can seem unstable, most of all where that element is among its competing phases.", "Plain r²SCAN's moments in the antiferromagnetic metals that we tested were about right where the measured ones are large, but 1 to 2 μB too high where those are about 2 μB or less. Plain r²SCAN also gives moments, small or large, to many metals that have no magnetic order."], "caution": "Some of these results are doubtful; see the notes after them.", "values": {"magnetic_order": "antiferromagnetic", "kind_of_order_is_decided_in_this_method": true, "net_moment_μB_per_formula_unit": 0.0, "site_moments_μB": {"La1": [0.06, -0.06], "La2": [0.06, -0.06], "Co1": [1.52, -1.52], "Co2": [1.2, -1.2]}, "list_of_orders": [{"order": "the ground state's order (spins opposed in none of the Co1–Co2 pairs at 2.34 Å, none of the Co1–Co1 pairs at 4.65 Å, all at 4.69 Å and none at 8.41 Å)", "energy_meV_per_magnetic_atom": -14.6}, {"order": "parallel spins on Co1 and Co2 with Co3 opposed", "energy_meV_per_magnetic_atom": 0}, {"order": "spins opposed in none of the Co1–Co2 pairs at 2.34 Å, none of the Co1–Co1 pairs at 4.65 Å, none at 4.69 Å and all at 8.41 Å", "energy_meV_per_magnetic_atom": 13.4}]}, "structure": {"cell": {"a": 4.655, "b": 4.65, "c": 8.479}, "sites": [["La", "1a", 0, 0, 0], ["La", "1b", 0, 0.5, 0.3245], ["La", "1c", 0.5, 0, 0.4751], ["La", "1d", 0.5, 0.5, 0.7994], ["Co", "1a", 0, 0, 0.6674], ["Co", "1b", 0, 0.5, 0.6397], ["Co", "1c", 0.5, 0, 0.1911], ["Cu", "1d", 0.5, 0.5, 0.131]], "relaxed_in": "r²SCAN", "starting_structure": "a calculated one from the Alexandria database"}, "ground_state": {"method": "r²SCAN", "program": "dft", "energy_above_hull_meV_per_atom": 82}, "notes_on_the_results": {"notes": ["By their coarse meshes of k-points, the list's energies can be several meV off.", "Spins are parallel out to 2.34 Å, and opposed in half of the Co1–Co1 pairs at 4.65 Å and in half of the Co2–Co2 pairs at 4.65 Å. The spins form alternating (100) layers, 4.7 Å apart.", "This is the lowest state found from 16 collinear starts. The list's distances and energies, per magnetic atom, are from rougher runs with fewer k-points, on the structure relaxed from parallel spins. With the two compared states relaxed and with the full k-points, this state lies 19.1 meV per magnetic atom below the state whose large Co spins are parallel. The list leaves out further states, from +158 up. The atoms that count as magnetic here are 2/3 of the Co."]}}